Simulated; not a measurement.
{"formula": "AgIrS2", "space_group": "P2_1/m", "property": "Seebeck coefficient against doping and temperature", "of": {"carriers": "holes"}, "method": {"name": "Boltzmann equation at a constant relaxation time, on HSE06's bands with spin–orbit coupling, as our own script fitted them to its levels and r²SCAN's", "program": "The DFT code and BoltzTraP2 26.3.1", "known_error": "In our only tests with gaps over 1 eV in r²SCAN, on three oxides and TiCoSb, whose gaps reach 2.2 eV, it fell short of all 14 measured coefficients, typically by a third."}, "notes": ["BoltzTraP2 interpolated the bands from 603 k-points that symmetry leaves distinct, and misses further points near the edges by about 1 meV.", "Each mass is that of one parabolic band with as many holes and the same conductivity or Seebeck coefficient.", "The values without an axis are for grains of all orientations side by side. In so low a symmetry the axes are the conductivity's principal ones, which are found anew at each doping and temperature.", "While one sign of carrier conducts, the coefficient depends on how the relaxation time changes with energy, and not on its length. The second set of values has scattering in proportion to the density of states, which in doped crystals missed measurements by more, nearly always falling short, and sometimes had the wrong sign.", "Doping only moves the Fermi level in the static crystal's bands, which is crude at 10²¹ per cm³. Phonon drag and polarons are left out, and whether the crystal can be so doped or so heated isn't calculated.", "The remaining notes are on the crystal's structure and ground state.", "r²SCAN puts Cu's and Ag's filled d levels too high, so such a compound's gap is typically 0.6 to 1.1 eV too narrow, and can close."], "caution": "Some of these results are doubtful; see the notes after them.", "values": {"net_doping_per_cm3": [1e+18, 1e+19, 1e+20, 1e+21], "seebeck_coefficient_microvolt_per_K": {"300 K": [643, 445, 248, 67], "600 K": [708, 510, 312, 123], "900 K": [754, 556, 358, 169]}, "seebeck_coefficient_with_scattering_by_density_of_states_microvolt_per_K": {"300 K": [620, 423, 231, 52], "600 K": [682, 483, 285, 85], "900 K": [713, 515, 316, 117]}, "seebeck_coefficient_by_axis_microvolt_per_K": {"best conducting": {"300 K": [640, 442, 245, 66], "600 K": [702, 504, 306, 113], "900 K": [739, 541, 343, 148]}, "second": {"300 K": [643, 445, 248, 69], "600 K": [713, 515, 317, 133], "900 K": [768, 570, 372, 187]}, "third": {"300 K": [647, 449, 252, 68], "600 K": [712, 513, 315, 127], "900 K": [763, 565, 368, 181]}}, "conductivity_over_relaxation_time_1e18_per_ohm_m_s": {"300 K": [0.031, 0.31, 3.0, 28], "600 K": [0.028, 0.28, 2.8, 25], "900 K": [0.025, 0.25, 2.4, 22]}, "conductivity_over_relaxation_time_by_axis_1e18_per_ohm_m_s": {"best conducting": {"300 K": [0.042, 0.42, 4.2, 38], "600 K": [0.038, 0.38, 3.7, 33], "900 K": [0.031, 0.31, 3.1, 27]}, "second": {"300 K": [0.026, 0.26, 2.5, 24], "600 K": [0.024, 0.24, 2.4, 22], "900 K": [0.022, 0.22, 2.1, 20]}, "third": {"300 K": [0.024, 0.24, 2.4, 24], "600 K": [0.023, 0.23, 2.3, 21], "900 K": [0.021, 0.21, 2.0, 19]}}, "undoped_seebeck_coefficient_microvolt_per_K": {"900 K": -461}, "undoped_seebeck_coefficient_with_scattering_by_density_of_states_microvolt_per_K": {"900 K": -797}, "undoped_seebeck_coefficient_by_axis_microvolt_per_K": {"best conducting": {"900 K": -357}, "second": {"900 K": -552}, "third": {"900 K": -492}}, "undoped_conductivity_over_relaxation_time_1e18_per_ohm_m_s": {"900 K": 0.00028}, "undoped_conductivity_over_relaxation_time_by_axis_1e18_per_ohm_m_s": {"best conducting": {"900 K": 0.00032}, "second": {"900 K": 0.00028}, "third": {"900 K": 0.00025}}, "undoped_carriers_of_each_sign_per_cm3": {"900 K": 3400000000000000.0}, "fermi_level_below_the_valence_band_top_eV": {"300 K": [-0.13, -0.07, -0.01, 0.11], "600 K": [-0.31, -0.2, -0.07, 0.09], "900 K": [-0.52, -0.34, -0.16, 0.05]}, "conductivity_mass_in_electron_masses": {"300 K": [0.92, 0.92, 0.92, 0.99], "600 K": [1.0, 1.0, 1.0, 1.1], "900 K": [1.1, 1.1, 1.2, 1.3]}, "seebeck_mass_in_electron_masses": {"300 K": [3.2, 3.2, 3.1, 2.3], "600 K": [2.6, 2.6, 2.6, 2.3], "900 K": [2.5, 2.5, 2.5, 2.4]}, "highest_power_factor_over_relaxation_time_1e10_W_per_m_K2_s": {"300 K": 22, "600 K": 42, "900 K": 63}, "doping_at_that_power_factor_per_cm3": {"300 K": 3e+20, "600 K": 5e+20, "900 K": 1e+21}, "seebeck_coefficient_at_that_power_factor_microvolt_per_K": {"300 K": 168, "600 K": 170, "900 K": 169}, "gap_of_these_bands_eV": 1.82}, "structure": {"cell": {"a": 6.188, "b": 3.571, "c": 7.393, "beta": 106.18}, "sites": [["Ag", "2e", 0.2234, 0.25, 0.0012], ["Ir", "2e", 0.7499, 0.25, 0.4969], ["S", "2e", 0.1352, 0.25, 0.6661], ["S", "2e", 0.3588, 0.25, 0.3362]], "relaxed_in": "r²SCAN", "starting_structure": "a calculated one from the Alexandria database"}, "ground_state": {"method": "r²SCAN", "program": "dft", "energy_above_hull_meV_per_atom": 0, "magnetic_order": "none"}, "notes_on_the_results": {"notes": ["The bands are r²SCAN's, corrected by a fit to HSE06's own levels at 44 k-points. Near the edges the fit misses a point that is left out of it by about 7 meV, on average.", "The bands have a gap of 1.82 eV, against a gap of 1.09 eV in r²SCAN with spin–orbit coupling.", "Within 0.3 eV of their top, the valence bands have maxima at a point near k = (0.17, 0.18, −0.5) (4 valleys), at a point near k = (0.35, 0, 0.33) (2 valleys), at a point near k = (0, 0.42, 0) (2 valleys, 0.24 eV lower) and at a point near k = (0.35, 0.19, 0.25) (2 valleys, 0.29 eV lower). Here k is in the reciprocal axes of the conventional cell. Valleys with a barrier of under 15 meV between them count as one.", "The undoped values hang on the gap, and the coefficient above all on the assumption that electrons and holes have the same relaxation time. At 900 K they hold only for a perfect crystal, since a real one's defects can outnumber so few carriers. At 900 K the coefficient can be tens of μV/K off, since the sums count no state over 18 kT from the Fermi level. At 300 and 600 K the gap is too wide for the sums to give them.", "The highest power factor is sought among the dopings of 10¹⁷ to 10²¹ per cm³ that give the coefficient the carriers' own sign, and leave the Fermi level within 0.5 eV of the gap. At 900 K it is still rising at one of those limits."]}, "run_times": {"this_property": ["r²SCAN+SOC single point with band energies, 8 runs (8 atoms, 60 k-points): from 8 s (bands at 12 k-points) to 22 s (bands at 150 k-points) on 16 vCPUs (AMD EPYC), summing to 2.1 min.", "Gaussian-process model of a hybrid's correction to the bands, 3 runs: 2 to 3 s each on 4 vCPUs, summing to 7 s.", "HSE06+SOC single point with band energies, 2 runs (8 atoms, 30 k-points, light settings): 62 s (bands at 14 k-points) and 67 s (bands at 18 k-points) on 16 vCPUs (AMD EPYC).", "BoltzTraP2, band interpolation and Boltzmann transport (8 atoms, 6 bands, 603 irreducible k-points): 6 s on 4 vCPUs (Intel Xeon).", "BoltzTraP2, band interpolation and search for valleys (8 atoms, 6 bands, 603 irreducible k-points): 5 s on 4 vCPUs (Intel Xeon).", "Together these used 69 vCPU-minutes."]}}